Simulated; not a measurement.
{"reaction": "Rh(acac)(C4H6) → Rh(C4H6) + acac", "what": "Loss of acac from (acetylacetonato)(butadiene)rhodium as a radical, in the gas", "ligands": {"acac": "acetylacetonato", "C4H6": "butadiene"}, "about": "Each species is calculated as one uncharged molecule in vacuum, in its lowest form found, whatever its form in a real solid, liquid or vapour. Molecules are chosen to fill series, and some have never been made.", "series": ["Loss of acac from M(acac)(C4H6) as a radical, in the gas", "Loss of X from Rh(C4H6)X as a radical, in the gas", "Loss of acac from Rh(acac)Z (Z neutral) as a radical, in the gas"], "method": {"program": "The DFT code, in Gaussian basis sets, with all electrons and scalar relativity (X2C).", "structures": "Shapes, conformers and spins were searched with the learned potential OrbMol-v2. The lowest few of each spin were then relaxed in PBE0-D3(BJ), which also gave the harmonic vibrations. That used x2c-TZVPPall on C and H, and the energies' basis on other atoms.", "energies": "Single points on those structures, each with a search for lower electronic states, in x2c-TZVPPall (quadruple zeta from K on) with added diffuse functions, and with no counterpoise correction. Open shells are unrestricted, and so is a singlet where that lowers it. Each species has the spin that is lowest in ωB97M-V, which is the main method. ωB97M(2) is a double hybrid. Its second-order term can fail badly for a partly filled d shell, above all in the first row.", "CCSD(T)": "On restricted Hartree–Fock orbitals, in x2c-TZVPPall, plus MP2's change on going to x2c-QZVPPall with added diffuse functions. Hf to Hg instead have cc-pwCVTZ-PP and cc-pwCVQZ-PP, with core potentials. The valence is correlated, with any shells just under it, and the rest is frozen. It isn't extrapolated to a complete basis.", "thermal_terms": "An ideal gas at 1 bar, of rigid rotors with PBE0-D3(BJ)'s unscaled harmonic vibrations. The entropy of modes under about 100 cm⁻¹ is damped by Grimme's formula. Only one conformer counts, so entropies and free energies of floppy molecules are rough. All the methods share these terms, and the spin–orbit shift.", "charges_and_bond_orders": "Intrinsic charges and spin populations come from the DFT code's own form of intrinsic atomic orbitals, and bond orders are Wiberg–Mayer indices in similar orbitals.", "spin_orbit_coupling": "Its shift is that of self-consistent two-component PBE0, in a triple-zeta basis with spin–orbit core potentials on heavy atoms. A light degenerate radical has its first-order lowering instead, and a free F, Cl or Br atom has its hydride's shift plus that lowering (an atom's from the DFT code's built-in PBE atom)."}, "check_against_measurements": "This reaction counts as unchecked, as the check had too few cases like it. On 30 measured transition metals' bond enthalpies (nearly all to F, Cl or methyl, and none of them to Zr or Hf), ωB97M-V is off by a mean of 18 kJ/mol (4.8%), and passes the marks that were set beforehand.", "check_of_the_search": "Of 139 random reactions that were searched again, with 2.5 times the effort and other random starts, 0 of 263 species and 2 of 32 saddles came out over 4 kJ/mol lower. The largest fall in a barrier was 41 kJ/mol (13%). The reaction enthalpies moved by a mean of 0.1 kJ/mol (0.04%). That leaves out 1 whose repeat hadn't ended.", "doubts": ["Some of these results are doubtful; see the notes after them."], "products_less_reactants": {"enthalpy_at_298_K_kJ_per_mol": {"ωB97M-V": 414.2, "PBE0-D3(BJ)": 418.9, "r²SCAN-D4": 442.8, "ωB97M(2)": 452.9, "CCSD(T)": 445.1}, "agreement": "The 5 values agree on its sign. They span 39 kJ/mol, or 9% of ωB97M-V's.", "its_parts_kJ_per_mol": {"ωB97M-V electronic energy": 429.2, "spin–orbit shift": -0.4, "PBE0-D3(BJ) zero-point energy": -17.8, "heating to 298 K": 3.2}, "PBE0-D3(BJ)_entropy_at_298_K_J_per_mol_K": 223, "ωB97M-V_Gibbs_energy_at_1_bar_kJ_per_mol": {"298 K": 348, "500 K": 301, "700 K": 255}, "D3(BJ)_dispersion's_part_of_PBE0's_value_kJ_per_mol": 14.7}, "the_broken_bond_in_PBE0-D3(BJ)": {"ligand": "acac", "binds": "by 2 of its 2 possible donor atoms", "distances_Å": {"Rh–O": [2.033, 2.033]}, "sum_of_those_bonds'_orders": 0.71, "ligand's_intrinsic_charge_e": -0.52, "ligand's_Bader_charge_e": -0.63, "electronic_energy_to_part_the_unrelaxed_fragments_kJ_per_mol": 507, "their_relaxation_afterwards_kJ_per_mol": {"the rest": -13, "the ligand": -59}}, "ceilings_on_the_rate": {"method": "A rough ceiling, as no path was searched: the equilibrium constant, times the rate at which the two products would rejoin if every collision of hard spheres 5 Å across did so, and at most kT/h. A barrier to rejoining, a change of spin or the need to line up makes the real rate lower, perhaps by powers of ten. It's the forward rate alone, in the high-pressure limit, so a small molecule at a reactor's pressure can be far slower, and a surface far faster. The rates aren't checked against measurements, and an error of 10 kJ/mol changes one 8-fold at 300 °C. The methods share their entropies, whose error can be tenfold too, and isn't in the spread.", "200 °C": {"log10_of_the_rate_per_s": {"ωB97M-V": -24.2, "PBE0-D3(BJ)": -24.7, "r²SCAN-D4": -27.4, "ωB97M(2)": -28.5, "CCSD(T)": -27.6}, "spread_across_methods_in_powers_of_ten": 4.3, "in_ωB97M-V": {"set_by": "the products' parting", "ΔH_kJ_per_mol": 414, "log10_of_the_prefactor_of_exp(−ΔH/RT)_per_s": 21.4}}, "300 °C": {"log10_of_the_rate_per_s": {"ωB97M-V": -16.2, "PBE0-D3(BJ)": -16.7, "r²SCAN-D4": -18.8, "ωB97M(2)": -19.8, "CCSD(T)": -19.1}, "spread_across_methods_in_powers_of_ten": 3.5, "in_ωB97M-V": {"set_by": "the products' parting", "ΔH_kJ_per_mol": 413, "log10_of_the_prefactor_of_exp(−ΔH/RT)_per_s": 21.4}}, "400 °C": {"log10_of_the_rate_per_s": {"ωB97M-V": -10.6, "PBE0-D3(BJ)": -11.0, "r²SCAN-D4": -12.9, "ωB97M(2)": -13.6, "CCSD(T)": -13.0}, "spread_across_methods_in_powers_of_ten": 3.0, "in_ωB97M-V": {"set_by": "the products' parting", "ΔH_kJ_per_mol": 412, "log10_of_the_prefactor_of_exp(−ΔH/RT)_per_s": 21.3}}}, "species": [{"species": "Rh(acac)(C4H6)", "name": "(acetylacetonato)(butadiene)rhodium", "formula": "C9H13O2Rh", "spin": "singlet", "spins_tried": ["singlet", "triplet"], "starts_relaxed": {"by the learned potential": 54, "by DFT, until clearly higher": 3}, "in_PBE0-D3(BJ)": {"bonds_to_the_centre": [{"ligand": "acac", "count": 1, "binds": "by 2 of its 2 possible donor atoms", "distances_Å": {"Rh–O": [2.033, 2.033]}, "sum_of_those_bonds'_orders": 0.71, "ligand's_intrinsic_charge_e": -0.52}, {"ligand": "C4H6", "count": 1, "binds": "by 4 of its 4 possible donor atoms", "distances_Å": {"Rh–C": [2.066, 2.066, 2.109, 2.11]}, "sum_of_those_bonds'_orders": 2.04, "ligand's_intrinsic_charge_e": -0.16}], "angles_degrees": {"C4H6–Rh–O": [135], "O–Rh–O": [90]}, "centre's_charge_e": {"intrinsic": 0.67, "Bader": 0.72}, "dipole_moment_D": 1.06, "highest_filled_level_eV": -6.0, "orbital_gap_eV": 4.99, "zero_point_energy_kJ_per_mol": 530.3, "entropy_at_298_K_J_per_mol_K": 473, "strongest_harmonic_infrared_bands_[cm⁻¹,km/mol]": [[1448, 142], [1473, 65], [1502, 62], [1577, 373], [1640, 510]], "atoms_Å": "Rh 0.000 0.000 0.000; C -1.243 -3.529 2.146; C -0.662 -2.693 1.044; O -0.656 -1.447 1.268; C -0.177 -3.324 -0.104; C 0.428 -2.681 -1.186; C 0.952 -3.506 -2.325; O 0.598 -1.433 -1.312; H -1.198 -4.594 1.929; H -2.283 -3.236 2.304; H -0.707 -3.323 3.074; H -0.248 -4.401 -0.144; H 0.475 -3.183 -3.252; H 0.780 -4.571 -2.182; H 2.023 -3.324 -2.435; C -0.121 1.494 1.484; C -0.916 1.813 0.373; C -0.297 1.823 -0.924; C 1.069 1.513 -1.009; H -0.623 1.232 2.408; H 0.883 1.886 1.603; H -1.998 1.844 0.436; H -0.929 1.861 -1.804; H 1.472 1.266 -1.984; H 1.791 1.900 -0.299"}}, {"species": "Rh(C4H6)", "name": "(butadiene)rhodium", "formula": "C4H6Rh", "spin": "doublet", "⟨S²⟩_in_ωB97M-V": 0.756, "spins_tried": ["doublet", "quartet"], "starts_relaxed": {"by the learned potential": 46, "by DFT, until clearly higher": 5}, "in_PBE0-D3(BJ)": {"bonds_to_the_centre": [{"ligand": "C4H6", "count": 1, "binds": "by 4 of its 4 possible donor atoms", "distances_Å": {"Rh–C": [2.08, 2.08, 2.199, 2.199]}, "sum_of_those_bonds'_orders": 1.93, "ligand's_intrinsic_charge_e": -0.33}], "centre's_charge_e": {"intrinsic": 0.33, "Bader": 0.23}, "centre's_intrinsic_spin_population": 0.78, "dipole_moment_D": 1.1, "highest_filled_level_eV": -4.68, "orbital_gap_eV": 3.0, "zero_point_energy_kJ_per_mol": 226.8, "entropy_at_298_K_J_per_mol_K": 323, "strongest_harmonic_infrared_bands_[cm⁻¹,km/mol]": [[426, 20], [567, 31], [719, 26], [880, 73], [1536, 29]], "atoms_Å": "Rh 0.000 0.000 0.000; C -0.571 1.649 -1.338; C 0.072 2.072 -0.169; C 1.361 1.555 0.235; C 2.053 0.598 -0.516; H -1.595 1.966 -1.498; H -0.020 1.400 -2.238; H -0.464 2.681 0.552; H 1.706 1.812 1.231; H 2.937 0.151 -0.078; H 2.018 0.584 -1.599"}}, {"species": "acac", "name": "the neutral radical of the acetylacetonato ligand", "formula": "C5H7O2", "smiles": "CC(=O)C=C(C)[O]", "spin": "doublet", "⟨S²⟩_in_ωB97M-V": 0.77}], "notes_on_the_results": {"doubts": ["ωB97M-V's reaction energy is 31 kJ/mol below CCSD(T)'s 460 (both electronic), so the main value is unsure."]}, "run_times": ["search over shapes, conformers and spins, with the learned potential OrbMol-v2, 3 runs (11 to 25 atoms): 43 to 249 s each on 4 vCPUs (AMD EPYC).", "PBE0-D3(BJ) relaxations and vibrations, in the DFT code (25 atoms): 728 s on 16 vCPUs (Intel Xeon).", "single points in four functionals, with PBE0's charges and bond orders, in the DFT code (25 atoms): 299 s on 16 vCPUs (AMD EPYC).", "PBE0-D3(BJ) relaxations and vibrations, in the DFT code, 2 runs (11 to 14 atoms): 62 to 443 s each on 4 vCPUs (AMD EPYC).", "single points in four functionals, with PBE0's charges and bond orders, in the DFT code, 2 runs (11 to 14 atoms): 60 to 233 s each on 4 vCPUs (AMD EPYC).", "PBE0 single points without and with spin–orbit coupling, in the DFT code (25 atoms): 32 s on 8 vCPUs (AMD EPYC).", "CCSD(T) in a triple-zeta basis, and MP2 in a quadruple-zeta one, in the DFT code (25 atoms): 60 s on one H100.", "PBE0 single points without and with spin–orbit coupling, in the DFT code, 2 runs (11 to 14 atoms): 63 to 97 s each on 4 vCPUs (AMD EPYC).", "CCSD(T) in a triple-zeta basis, and MP2 in a quadruple-zeta one, in the DFT code, 2 runs (11 to 14 atoms): 330 to 373 s each on 16 vCPUs (AMD EPYC).", "PBE0-D3(BJ) single points of the two unrelaxed fragments, in the DFT code (11 atoms): 17 s on 8 vCPUs (AMD EPYC)."]}